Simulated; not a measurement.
{"formula": "BaSi2", "space_group": "Pnma", "property": "phonon spectrum", "method": {"name": "harmonic phonons by finite displacements in r²SCAN", "program": "The DFT code for the forces and phonopy 4.13 for the interpolation, with our own scripts for the force constants and sums", "known_error": "In our tests of r²SCAN on insulators without moments, the highest optical frequency at Γ, without any longitudinal shift, was typically 1.3% from the measured one (91 crystals) and the entropy at 298 K 1.2% (62), with nine in ten within about 6 and 4%, but one soft polar mode was 30% too low."}, "notes": ["The force constants are from frozen waves at 8 distinct wavevectors, on a superlattice that is at least 13 Å across.", "The LO–TO splitting is from Born charges and ε∞ found by perturbation theory with r²SCAN.", "The sums over the modes are given whether or not the crystal survives to each temperature, and leave out anharmonicity and thermal expansion.", "An instability between the calculated wavevectors could be missed, as could a weak one to a uniform strain.", "The Debye temperature is that of a Debye spectrum with the same mean frequency, and can lie far from the usual one, which rests on the sound waves.", "The dispersion's lines are in the reciprocal axes of the conventional cell, and run from Γ up to the wave that doubles the primitive cell. A point with * is interpolated, which is least sure for the lowest branches, and can make a real mode imaginary. At ζ = 0 the longitudinal modes have their shift for that direction.", "Wavevectors q are in the reciprocal axes of the conventional cell."], "caution": "The crystal's structure or ground state is in some doubt; see the notes after the results.", "values": {"has_imaginary_modes": false, "highest_frequency_cm-1": 507, "optical_frequencies_at_gamma_cm-1": [54, 55, 55, 61, 62, 65, 65, 68, 70, 73, 73, 74, 74, 75, 79, 79, 80, 82, 84, 94, 96, 102, 104, 111, 115, 115, 116, 117, 118, 118, 121, 123, 127, 134, 136, 138, 140, 140, 140, 141, 144, 147, 147, 147, 148, 291, 292, 294, 296, 304, 305, 306, 308, 369, 370, 372, 373, 377, 378, 379, 380, 392, 394, 394, 394, 505, 506, 506, 507], "frequencies_at_zone_boundary_cm-1": {"q = (0, 0, 1/2)": [33, 33, 34, 34, 56, 56, 65, 65, 65, 65, 67, 67, 72, 72, 73, 73, 76, 76, 77, 77, 80, 80, 97, 97, 99, 99, 114, 114, 117, 117, 117, 117, 120, 120, 127, 127, 137, 137, 140, 140, 141, 141, 143, 143, 145, 145, 161, 161, 292, 292, 295, 295, 304, 304, 307, 307, 370, 370, 372, 372, 378, 378, 380, 380, 393, 393, 394, 394, 506, 506, 507, 507], "q = (1/2, 0, 1/2)": [39, 39, 46, 46, 51, 51, 55, 55, 66, 66, 67, 67, 72, 72, 76, 76, 76, 76, 80, 80, 86, 86, 87, 87, 108, 108, 109, 109, 117, 117, 117, 117, 119, 119, 131, 131, 139, 139, 141, 141, 142, 142, 145, 145, 148, 148, 153, 153, 293, 293, 294, 294, 304, 304, 307, 307, 371, 371, 371, 371, 378, 378, 379, 379, 392, 392, 394, 394, 506, 506, 506, 506], "q = (1/2, 0, 0)": [42, 42, 43, 43, 50, 50, 58, 58, 60, 60, 68, 68, 72, 72, 74, 74, 77, 77, 78, 78, 81, 81, 99, 99, 108, 108, 109, 109, 115, 115, 118, 118, 120, 120, 129, 129, 137, 137, 139, 139, 144, 144, 144, 144, 146, 146, 157, 157, 293, 293, 294, 294, 304, 304, 307, 307, 371, 371, 371, 371, 378, 378, 380, 380, 392, 392, 394, 394, 506, 506, 507, 507], "q = (1/2, 1/2, 0)": [49, 49, 49, 49, 62, 62, 62, 62, 68, 68, 68, 68, 71, 71, 71, 71, 80, 80, 80, 80, 95, 95, 95, 95, 108, 108, 108, 108, 120, 120, 120, 120, 127, 127, 127, 127, 140, 140, 140, 140, 143, 143, 143, 143, 149, 149, 149, 149, 294, 294, 294, 294, 306, 306, 306, 306, 371, 371, 371, 371, 380, 380, 380, 380, 393, 393, 393, 393, 507, 507, 507, 507], "q = (1/2, 1/2, 1/2)": [50, 50, 50, 50, 60, 60, 60, 60, 67, 67, 67, 67, 70, 70, 70, 70, 81, 81, 81, 81, 96, 96, 96, 96, 108, 108, 108, 108, 121, 121, 121, 121, 126, 126, 126, 126, 140, 140, 140, 140, 144, 144, 144, 144, 148, 148, 148, 148, 294, 294, 294, 294, 306, 306, 306, 306, 371, 371, 371, 371, 380, 380, 380, 380, 393, 393, 393, 393, 507, 507, 507, 507], "q = (0, 1/2, 0)": [52, 52, 52, 52, 61, 61, 66, 66, 68, 68, 69, 69, 70, 70, 72, 72, 78, 78, 82, 82, 89, 89, 91, 91, 106, 106, 114, 114, 119, 119, 123, 123, 126, 126, 128, 128, 137, 137, 138, 138, 143, 143, 145, 145, 146, 146, 150, 150, 292, 292, 296, 296, 305, 305, 307, 307, 370, 370, 372, 372, 380, 380, 380, 380, 393, 393, 394, 394, 506, 506, 507, 507], "q = (0, 1/2, 1/2)": [53, 53, 56, 56, 58, 58, 62, 62, 67, 67, 68, 68, 71, 71, 75, 75, 78, 78, 80, 80, 89, 89, 93, 93, 108, 108, 109, 109, 119, 119, 123, 123, 125, 125, 127, 127, 137, 137, 137, 137, 143, 143, 145, 145, 148, 148, 150, 150, 292, 292, 295, 295, 305, 305, 307, 307, 370, 370, 372, 372, 380, 380, 380, 380, 393, 393, 394, 394, 506, 506, 507, 507]}, "dispersion_cm-1": {"(ζ, 0, 0)": {"ζ = 0": [0, 0, 0, 54, 55, 55, 61, 62, 65, 65, 68, 70, 73, 74, 74, 74, 75, 79, 80, 80, 82, 84, 94, 96, 102, 104, 111, 115, 115, 116, 117, 118, 121, 123, 127, 132, 134, 136, 138, 140, 140, 140, 141, 145, 147, 147, 148, 167, 291, 292, 294, 296, 304, 305, 306, 307, 369, 371, 372, 373, 377, 379, 379, 380, 392, 394, 394, 394, 505, 506, 506, 507], "ζ = 1/4*": [23, 23, 32, 52, 54, 55, 56, 58, 64, 64, 66, 67, 72, 73, 74, 75, 77, 78, 79, 79, 83, 91, 92, 98, 101, 105, 111, 114, 115, 115, 118, 118, 120, 122, 128, 130, 135, 137, 139, 139, 141, 142, 145, 146, 146, 147, 147, 165, 292, 293, 294, 295, 303, 305, 306, 307, 370, 370, 371, 372, 377, 378, 379, 380, 392, 393, 394, 394, 506, 506, 506, 507], "ζ = 1/2": [42, 42, 43, 43, 50, 50, 58, 58, 60, 60, 68, 68, 72, 72, 74, 74, 77, 77, 78, 78, 81, 81, 99, 99, 108, 108, 109, 109, 115, 115, 118, 118, 120, 120, 129, 129, 137, 137, 139, 139, 144, 144, 144, 144, 146, 146, 157, 157, 293, 293, 294, 294, 304, 304, 307, 307, 371, 371, 371, 371, 378, 378, 380, 380, 392, 392, 394, 394, 506, 506, 507, 507]}, "(0, ζ, 0)": {"ζ = 0": [0, 0, 0, 54, 55, 55, 61, 62, 65, 65, 68, 70, 73, 73, 74, 74, 75, 79, 79, 80, 82, 84, 94, 96, 102, 107, 111, 115, 116, 117, 117, 118, 120, 121, 123, 127, 134, 136, 138, 140, 140, 141, 144, 147, 147, 147, 148, 169, 291, 292, 294, 296, 304, 305, 306, 307, 369, 371, 372, 373, 378, 379, 379, 380, 392, 394, 394, 394, 505, 506, 506, 507], "ζ = 1/4*": [29, 30, 48, 56, 59, 60, 62, 65, 66, 68, 68, 68, 71, 72, 72, 73, 76, 78, 78, 81, 83, 89, 93, 96, 103, 108, 111, 115, 117, 118, 120, 122, 124, 124, 125, 125, 137, 137, 139, 139, 140, 142, 143, 145, 146, 146, 147, 163, 291, 292, 295, 296, 304, 306, 306, 308, 369, 370, 372, 373, 378, 379, 380, 380, 392, 394, 394, 394, 506, 506, 507, 507], "ζ = 1/2": [52, 52, 52, 52, 61, 61, 66, 66, 68, 68, 69, 69, 70, 70, 72, 72, 78, 78, 82, 82, 89, 89, 91, 91, 106, 106, 114, 114, 119, 119, 123, 123, 126, 126, 128, 128, 137, 137, 138, 138, 143, 143, 145, 145, 146, 146, 150, 150, 292, 292, 296, 296, 305, 305, 307, 307, 370, 370, 372, 372, 380, 380, 380, 380, 393, 393, 394, 394, 506, 506, 507, 507]}, "(0, 0, ζ)": {"ζ = 0": [0, 0, 0, 54, 55, 55, 61, 62, 65, 65, 68, 70, 73, 73, 74, 74, 75, 79, 79, 80, 82, 84, 94, 96, 102, 104, 111, 115, 115, 116, 117, 118, 121, 122, 123, 127, 134, 136, 140, 140, 140, 140, 144, 147, 147, 147, 148, 168, 291, 292, 294, 296, 304, 305, 306, 307, 370, 371, 372, 373, 377, 379, 379, 380, 392, 394, 394, 394, 505, 506, 506, 507], "ζ = 1/4*": [17, 18, 29, 46, 47, 62, 63, 65, 65, 67, 68, 69, 71, 73, 74, 75, 75, 76, 79, 79, 80, 83, 93, 97, 101, 102, 112, 115, 116, 117, 118, 118, 119, 122, 125, 127, 135, 137, 139, 140, 141, 141, 143, 145, 146, 146, 153, 166, 291, 292, 294, 296, 304, 305, 306, 307, 370, 370, 372, 373, 377, 378, 379, 380, 392, 393, 394, 394, 505, 506, 507, 507], "ζ = 1/2": [33, 33, 34, 34, 56, 56, 65, 65, 65, 65, 67, 67, 72, 72, 73, 73, 76, 76, 77, 77, 80, 80, 97, 97, 99, 99, 114, 114, 117, 117, 117, 117, 120, 120, 127, 127, 137, 137, 140, 140, 141, 141, 143, 143, 145, 145, 161, 161, 292, 292, 295, 295, 304, 304, 307, 307, 370, 370, 372, 372, 378, 378, 380, 380, 393, 393, 394, 394, 506, 506, 507, 507]}}, "density_of_states": {"bin_width_cm-1": 40, "percent_of_modes": [2, 25, 17, 23, 0, 0, 0, 11, 0, 17, 0, 0, 6]}, "mean_frequency_cm-1": 191, "mean_frequency_by_element_cm-1": {"Ba": 77, "Si": 249}, "debye_temperature_of_the_mean_frequency_K": 367, "widest_gap_cm-1": 122, "branch_groups": [{"branches": 48, "range_cm-1": [0, 169], "kinetic_energy_percent": {"Si": 50, "Ba": 50}}, {"branches": 4, "range_cm-1": [291, 296], "kinetic_energy_percent": {"Si": 100}}, {"branches": 4, "range_cm-1": [303, 308], "kinetic_energy_percent": {"Si": 100}}, {"branches": 8, "range_cm-1": [369, 380], "kinetic_energy_percent": {"Si": 100}}, {"branches": 4, "range_cm-1": [392, 394], "kinetic_energy_percent": {"Si": 100}}, {"branches": 4, "range_cm-1": [505, 507], "kinetic_energy_percent": {"Si": 100}}], "zero_point_energy_meV_per_atom": 35.6, "vibrational_free_energy_meV_per_atom": {"50 K": 35, "100 K": 30, "200 K": 9, "298 K": -22, "600 K": -160, "1000 K": -400}, "vibrational_entropy_J_per_K_mol_atoms": {"50 K": 5.2, "100 K": 13.6, "200 K": 26.1, "298 K": 34.7, "600 K": 51.3, "1000 K": 63.8}, "isochoric_heat_capacity_J_per_K_mol_atoms": {"50 K": 9.0, "100 K": 15.2, "200 K": 20.6, "298 K": 22.6, "600 K": 24.3, "1000 K": 24.7}, "isochoric_specific_heat_at_298_K_J_per_g_K": 0.351, "mean_on_site_force_constant_N_per_m": {"Ba": 54, "Si": 133}, "rms_displacement_along_one_axis_at_298_K_Å": {"Ba": 0.113, "Si": 0.118}, "rms_displacement_along_one_axis_at_0_K_Å": {"Ba": 0.042, "Si": 0.059}, "rms_displacement_by_axis_at_298_K_Å": {"Ba": {"a": 0.117, "b": 0.111, "c": 0.112}, "Si": {"a": 0.119, "b": 0.119, "c": 0.115}}}, "measured": ["Measured: Debye temperature 260 K.", "Measured on BaSi2 (orthorhombic, Pnma): highest zone-centre phonon 486 cm⁻¹ (film, Raman microscopy)."], "structure": {"cell": {"a": 9.019, "b": 6.762, "c": 11.604}, "sites": [["Ba", "4c", 0.0142, 0.25, 0.1922], ["Ba", "4c", 0.3418, 0.25, 0.9047], ["Si", "4c", 0.1981, 0.25, 0.4668], ["Si", "4c", 0.4141, 0.25, 0.5897], ["Si", "8d", 0.1948, 0.0733, 0.6446]], "relaxed_in": "r²SCAN", "starting_structure": "a measured one from the Crystallography Open Database"}, "ground_state": {"method": "r²SCAN", "program": "dft", "energy_above_hull_meV_per_atom": 0, "magnetic_order": "none"}, "notes_on_the_results": {"notes": ["The optical frequencies at Γ are without the shift of the longitudinal modes, which takes none above the highest.", "The zone's boundary is listed only where a wave doubles the cell. The softest mode there has 75% of its kinetic energy on Ba and 25% on Si, and moves the atoms mostly along b. Ba moves furthest.", "The remaining notes are on the crystal's structure and ground state.", "The crystal's relaxation moved far from the starting structure.", "At its size, the gap in r²SCAN is typically 20 to 40% too narrow, by our tests, and can be under half the real one."]}, "run_times": {"this_property": ["r²SCAN single point, 92 runs: from 20 s (24 atoms, 64 k-points) to 1.8 min (48 atoms, 32 k-points) on 16 vCPUs (AMD EPYC), summing to 76 min.", "r²SCAN DFPT permittivity and Born charges with their ground state (24 atoms, 36 k-points, further k-points of its own for the field's response): 77 s on 16 vCPUs (AMD EPYC).", "phonopy, phonon spectrum and thermal properties from given force constants (24 atoms): 8 s on 4 vCPUs (Intel Xeon).", "phonopy, phonon density of states from given force constants (24 atoms): 2 s on 4 vCPUs (Intel Xeon).", "phonopy, phonon dispersion from given force constants (24 atoms): 2 s on 4 vCPUs (Intel Xeon).", "Together these used 21 vCPU-hours."]}}